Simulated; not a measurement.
{"formula": "Ba4YNp3O12", "space_group": "C2/m", "property": "altermagnetism and spin splitting", "method": {"name": "r²SCAN+U (U = 1 eV on Np)", "program": "dft", "known_error": "Its classing of a given order agreed with a second analysis for all 137 antiferromagnets in our tests, so it is as sure as the calculated order and structure."}, "notes": ["The values leave out spin–orbit coupling.", "The remaining notes are on the crystal's structure and ground state.", "The moments on neptunium are the spins alone, without the orbital moment, which opposes the spin and is usually as large or larger. The real moments on neptunium, and their order, may be quite different, or they may vanish.", "With spin–orbit coupling a gap in r²SCAN+U is usually too narrow, so it needn't be nearer the real one than the gap without.", "r²SCAN+U can choose the wrong magnetic order, or give one to a crystal that really has none.", "With a U, an order of the f orbitals can distort a crystal far more than it really does."], "caution": "The crystal's structure or ground state is in some doubt; see the notes after the results.", "structure": {"cell": {"a": 8.696, "b": 12.462, "c": 7.591, "beta": 124.82}, "sites": [["Ba", "2a", 0, 0, 0], ["Ba", "2b", 0, 0.5, 0], ["Ba", "4f", 0.25, 0.25, 0.5], ["Y", "2c", 0, 0, 0.5], ["Np", "2d", 0, 0.5, 0.5], ["Np", "4e", 0.25, 0.25, 0], ["O", "4g", 0, 0.2148, 0], ["O", "4i", 0.2289, 0, 0.434], ["O", "8j", 0.0848, 0.3775, 0.7418], ["O", "8j", 0.1611, 0.1279, 0.7496]], "relaxed_in": "r²SCAN+U (U = 1 eV on Np)", "starting_structure": "a calculated one from the Alexandria database"}, "values": {"is_altermagnet": false, "largest_spin_moment_within_a_sphere_μB": 2.56}, "ground_state": {"method": "r²SCAN+U", "program": "dft", "energy_above_hull_meV_per_atom": 22, "magnetic_order": "antiferromagnetic"}, "notes_on_the_results": {"notes": ["In the calculated order, spins are opposed in all of the Np2–Np2 pairs at 4.35 Å and in none of the Np1–Np2 pairs at 4.41 Å. An element's sites are numbered as they come in the structure. The real crystal's pattern can be another.", "It isn't an altermagnet, since a translation takes one spin's atoms to the other's, which makes the two spins' bands the same at every k-point. None of the orders that were searched is one.", "The remaining notes are on the crystal's structure and ground state.", "The crystal's relaxation began in space group Im-3m with 20 atoms in the primitive cell, and didn't keep that symmetry.", "The ground state's band edges weren't searched for again with spin–orbit coupling, so its gap with that may be too wide."]}}